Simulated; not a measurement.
{"formula": "Ca2AgScSe4", "space_group": "P2/m", "property": "relaxed structure and formation energy", "method": {"name": "r²SCAN", "program": "dft", "known_error": "On compounds other than oxides and halides in our tests, it missed measured formation enthalpies by 0.06 eV per atom and volumes by 1.6% on average. Its competing phases and elements may have used any of our builds. Put on one zero, their energies agreed within 0.13 meV per atom in nine of ten, but about one magnetic run in fifty ended in another state."}, "notes": ["A learned potential took the relaxation's first steps, and DFT finished it. No distortion of lower symmetry was looked for, except any that an order of spins or orbitals brings, so the crystal may be unstable against one.", "The hull is built from a list of measured and predicted phases of these elements, in the same method. Most of those were relaxed by a learned potential and then loosely by DFT, which in a few left the potential's cell as it was.", "In our tests the cohesive energies of 22 transition metals missed by 0.4 eV per atom on average, and a compound carries its elements' errors in proportion.", "A label such as Ca1 counts that element's sites, in the structure's order.", "Our list of phases has no other structure of this formula, so none was compared.", "r²SCAN puts Cu's and Ag's filled d levels too high, so such a compound's gap is typically 0.6 to 1.1 eV too narrow, and can close."], "caution": "Some of these results are doubtful; see the notes after them.", "structure": {"cell": {"a": 6.965, "b": 4.08, "c": 7.133, "beta": 109.6}, "sites": [["Ag", "1a", 0, 0, 0], ["Ca", "1e", 0.5, 0.5, 0], ["Ca", "1g", 0.5, 0, 0.5], ["Sc", "1f", 0, 0.5, 0.5], ["Se", "2m", 0.2345, 0, 0.7326], ["Se", "2n", 0.2332, 0.5, 0.2587]], "relaxed_in": "r²SCAN", "before_relaxation": {"source": "a calculated one from the Alexandria database", "space_group": "P2/m", "cell": {"a": 6.986, "b": 4.094, "c": 7.193, "beta": 109.87}, "sites": [["Ag", "1a", 0, 0, 0], ["Ca", "1e", 0.5, 0.5, 0], ["Ca", "1g", 0.5, 0, 0.5], ["Sc", "1f", 0, 0.5, 0.5], ["Se", "2m", 0.2352, 0, 0.7317], ["Se", "2n", 0.231, 0.5, 0.2579]]}}, "values": {"formation_energy_eV_per_atom": -1.728, "energy_above_hull_meV_per_atom": 75, "cohesive_energy_eV_per_atom": 4.37, "band_gap_eV": 0.7, "gap_is_direct": false, "least_direct_gap_eV": 1.13, "density_g_per_cm3": 4.77, "volume_Å3_per_atom": 23.87, "magnetic_order": "none", "dimensions_of_bonding": 3, "is_polar": false, "nearest_neighbours_Å": {"Sc–Se": 2.73, "Ag–Se": 2.86, "Ca–Se": 2.87}, "neighbours": {"Ag": "6 Se (4 at 2.86 and 2 at 2.90 Å) [AgSe₆ octahedron, angles 84 to 96°]", "Ca1": "6 Se (4 at 2.98 and 2 at 3.03 Å) [CaSe₆ octahedron, angles 87 to 93°]", "Ca2": "6 Se (2 at 2.87 and 4 at 2.90 Å) [CaSe₆ octahedron, angles 86 to 94°]", "Sc": "6 Se (2 at 2.73 and 4 at 2.79 Å) [ScSe₆ octahedron, angles 86 to 94°]", "Se1": "2 Sc at 2.79 Å, 3 Ca (1 at 2.87 and 2 at 2.98 Å) and 1 Ag at 2.90 Å", "Se2": "1 Sc at 2.73 Å, 2 Ag at 2.86 Å and 3 Ca (2 at 2.90 and 1 at 3.03 Å)"}, "lowest_mixture_of_other_formulas": [{"formula": "CaSe", "space_group": "Fm-3m", "share_of_atoms": 0.5, "formation_energy_eV_per_atom": -2.324, "structure_is_from": "the Materials Project"}, {"formula": "AgScSe2", "space_group": "P-3m1", "share_of_atoms": 0.5, "formation_energy_eV_per_atom": -1.281, "structure_is_from": "the Materials Project"}], "energy_above_that_mixture_meV_per_atom": 75}, "notes_on_the_results": {"notes": ["With a gap as narrow as this crystal's, r²SCAN can put the wrong valley lowest, as it does in Ge.", "Through its 6 Se, Ag shares edges with 2 Ag, 6 Ca and 4 Sc, and corners with 6 Ca. Through its 6 Se, Ca1 shares edges with 4 Ag, 6 Ca and 2 Sc, and corners with 6 Sc. Through its 6 Se, Ca2 shares edges with 2 Ag, 6 Ca and 4 Sc, and corners with 6 Ag. Through its 6 Se, Sc shares edges with 4 Ag, 6 Ca and 2 Sc, and corners with 6 Ca.", "The formation energy is relative to fcc Ag, fcc Ca, hcp Sc (ferromagnetic in r²SCAN, unlike the real metal; the moments lower that metal by about 40 meV per Sc atom) and trigonal Se.", "No moments survive from a start with parallel spins.", "The band gap is indirect, from the zone-boundary point k = (0, 0, 0.5) to Γ. The least direct gap lies at a point near k = (0.07, 0, −0.33). Here k is in the reciprocal axes of the conventional cell."]}, "run_times": {"relaxation_and_ground_state": ["The learned potential PET-MAD, first guess at the structure, which DFT may not use (8 atoms): 11 s on 4 vCPUs (Intel Xeon).", "r²SCAN single point, 3 runs (8 atoms): from 15 s (54 k-points, spin-polarised) to 22 s (256 k-points) on 4 vCPUs (AMD EPYC), summing to 58 s.", "r²SCAN relaxation (8 atoms, 96 k-points, 4 steps): 7 s on 16 vCPUs (AMD EPYC).", "r²SCAN single point with band energies (8 atoms, 120 k-points, bands at 210 k-points): 14 s on 16 vCPUs (AMD EPYC).", "r²SCAN single point with band energies, 2 runs (8 atoms, 120 k-points): 13 s (bands at 30 k-points) and 18 s (bands at 60 k-points) on 4 vCPUs (AMD EPYC).", "Together these used 12 vCPU-minutes."]}}